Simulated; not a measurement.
{"material": "HfO2 with In on 6.25% of the cation sites and compensating vacancies on 1.56% of the O sites, as a (111) film at +2% biaxial strain", "series": ["HfO2 with 2 X on cation sites and 1 anion vacancy, in a cell of 32 formula units, as a (111) film at +2% strain: the element X changes", "Fluorite oxides with 2 In on cation sites and 1 anion vacancy, in a cell of 32 formula units, as a (111) film at +2% strain: the host changes", "HfO2 with 2 In on cation sites and 1 anion vacancy, in a cell of 32 formula units, as a (111) film: the strain changes"], "method": "Plane-wave PAW DFT in our DFT code, with static nuclei, in a neutral periodic cell of 32 formula units, Hf30In2O63. Structures were searched with the learned potential PET-MAD, which also proposed the steps, and relaxed on r²SCAN+rVV10's forces at the k-point (¼, ¼, ¼). Values in r²SCAN, PBEsol and LDA are each relaxed again in that functional, on its own lattice, and HSE06's are single points on the r²SCAN+rVV10 structures. Energies, gaps and charges are taken on four k-points that include Γ, after a search for lower electronic states, which also tries spin in the main method, and in the others if the gap is narrow. A gap is between the last filled and the first empty level there, a defect's included. The smooth cutoff is centred at 570 eV, or 510 eV in HSE06. The film is a bulk cell with no surfaces, whose plane is held at this strain from the same composition's stress-free polar phase (positive is tensile). It can stretch and shear out of that plane. The polar phase's long axis is a, its polar and spacer layers alternate along b, and its polar axis is c. Space groups are those of the pure oxides. The starting state was tested for a plateau by relaxing its atoms further, towards 0.001 eV/Å, and then its cell if they moved, and any fall of over 0.5 meV per formula unit was kept. The reversed states and any minimum on a route weren't tested so. The cations are in one fixed quasi-random arrangement. Coordinations are Hoppe's effective ones, with their weighted bond lengths. The dopants' and vacancies' sites aren't searched again in the reversed state, so it can differ in energy. Uniform reversal is a climbing elastic band on which the rows of anions along c are held in step, as is the ions' net shift along a and b. The atoms are otherwise free. A barrier is its top over the starting state. That top wasn't tested for a second unstable direction, so a lower way may lie beside it. The polarisation is half the charge that a reversal moves along c, by Berry phases. Those phases, and the images' and the reversed state's energies, are at (¼, ¼, ¼). The steepest slope is the field along c at which the band's own path would run downhill throughout. Nothing is relaxed in a field, so it only estimates the intrinsic coercive field. Real films switch by nuclei and moving walls, at lower fields. The free path holds no atoms, and its barrier depends on the cell's size. It was searched with PET-MAD, on which its way between the saddles rests. The other methods have only the saddle that is highest in the main one.", "known_errors": ["The checks against measurements give mean differences, for r²SCAN+rVV10 unless another method is named. Our marks were set beforehand. A value's is in brackets, and changes between compositions or stresses have to be within 50% of their size, with 80% going the right way.", "The polarisation by the tetragonal route, against spontaneous ones inferred from Y-doped HfO2 films: 12% off on 3 values (mark 20%). This met our marks.", "That polarisation, against √3 times the remanent one of (111) HfO2 films with Ce, Y or Zr: 2.1 times as large on 5 values (mark 20%); the changes are 46% off; 2 of 2 go the right way. This missed our marks. A remanent value counts only the part of a film that is polar and switches.", "The steepest slope of a uniform reversal's energy against its polarisation, on the route where it's least, against the coercive fields along c of (111) HfO2 films with Ce, Y or Zr: 7.7 times as large on 5 values (mark 50%). This missed our marks. Films switch by nuclei and moving walls.", "Barriers have no measured values. Other dopants weren't checked, nor the effects of vacancies or strain.", "VASP's r²SCAN+rVV10 differs by 4% on 22 barriers (of 74 meV per formula unit on average).", "In undoped crystals, on 24 barriers (of 106 meV per formula unit on average), the differences from the RPA are 5% for r²SCAN+rVV10, 7% for r²SCAN, 5% for PBEsol, 9% for LDA and 12% for HSE06.", "The free path is searched twice, the second time harder, and the lower sound one is kept. ", "Our DFT code warns that the Berry phases' mesh is coarse, but 2×2×4 k-points changed 15 polarisations by 0.3% at most.", "Another quasi-random arrangement of the dopants changed 48 uniform barriers by 11% on average, and 37 meV per formula unit at most."], "doubts": ["Some of these results are doubtful; see the notes after them."], "starting_state": {"r²SCAN+rVV10": {"a_b_c_A": [5.286, 5.069, 5.088], "angles_deg": [91.5, 91.4, 91.2], "volume_per_cation_site_A3": 34.05, "by_element": {"In": {"coordination": 5.8, "bond_A": 2.18, "bader_charge_e": 1.99}, "Hf": {"coordination": 6.6, "bond_A": 2.138, "bader_charge_e": 2.73}, "O": {"coordination": 3.4, "bond_A": 2.14, "bader_charge_e": -1.36}}, "mean_anion_shifts_from_fluorite_A": {"tetragonal_along_a": 0.346, "polar_along_c": 0.249, "antipolar_along_c": 0.258}, "mean_stress_in_the_plane_GPa": 6.7}, "gap_eV": {"r²SCAN+rVV10": 3.99, "HSE06": 5.11}}, "uniform_reversal": {"by the tetragonal structure": {"motion": "The threefold oxygens go back through their fluorite sites, and the same layers end polar.", "barrier_meV_per_formula_unit": {"r²SCAN+rVV10": 50.9, "r²SCAN": 48.3, "PBEsol": 46.8, "LDA": 48.3, "HSE06": 49.3}, "polarisation_uC_per_cm2": {"r²SCAN+rVV10": 45.5, "r²SCAN": 43.3, "PBEsol": 45.9, "LDA": 48.5}, "steepest_slope_as_a_field_there_and_back_MV_per_cm": {"r²SCAN+rVV10": [12.4, 15.0], "r²SCAN": [13.9, 14.1], "PBEsol": [13.0, 14.1], "LDA": [13.1, 15.0]}, "reversed_state's_energy_meV_per_formula_unit": {"r²SCAN+rVV10": -6.8, "r²SCAN": -6.6, "PBEsol": -6.1, "LDA": -6.2}, "r²SCAN+rVV10": {"tetragonal_minimum": "a distorted one, in which only 34% of the Hf and Zr that could have eight bonds keep them", "polarisation_normal_to_the_film_uC_per_cm2": 25.9, "anions'_mean_travel_against_the_cations_A": 0.507, "effective_charge_of_an_anion_over_that_travel_e": -1.94, "images": {"charge_switched_uC_per_cm2": [0.0, 6.5, 12.7, 18.6, 25.0, 35.2, 43.4, 48.3, 53.5, 61.2, 73.5, 83.6, 91.0], "energy_meV_per_formula_unit": [0.0, 8.7, 24.9, 37.2, 41.8, 33.0, 23.5, 31.8, 44.6, 51.0, 37.3, 7.4, -6.8], "largest_force_left_eV_per_A": 0.05}}, "top": {"r²SCAN+rVV10": {"a_b_c_A": [5.235, 5.086, 5.094], "angles_deg": [91.3, 91.9, 91.6], "volume_per_cation_site_A3": 33.87, "by_element": {"In": {"coordination": 5.6, "bond_A": 2.176, "bader_charge_e": 1.99}, "Hf": {"coordination": 6.3, "bond_A": 2.126, "bader_charge_e": 2.73}, "O": {"coordination": 3.2, "bond_A": 2.129, "bader_charge_e": -1.36}}, "mean_anion_shifts_from_fluorite_A": {"tetragonal_along_a": 0.303, "polar_along_c": -0.088, "antipolar_along_c": -0.077}, "mean_stress_in_the_plane_GPa": 3.9}, "gap_eV": {"r²SCAN+rVV10": 4.01, "HSE06": 5.11}}}, "with the layers changing roles": {"motion": "The spacer layers turn polar as the polar ones turn into spacers. Halfway is the Pbcn structure, or the tetragonal one where the antipolar shift vanishes.", "barrier_meV_per_formula_unit": {"r²SCAN+rVV10": 69.4, "r²SCAN": 45.2, "PBEsol": 66.1, "LDA": 100.1, "HSE06": 38.1}, "HSE06_along_the_band": {"about": "The r²SCAN+rVV10 top is image 8, where the start is 0. HSE06 was run on each inner image whose r²SCAN+rVV10 energy over the start is positive and exceeds 80% of HSE06's at that top, and its highest counts as its top. Its own path wasn't relaxed.", "energy_by_image_meV_per_formula_unit": {"2": 20.0, "3": 31.6, "4": 27.7, "5": 21.7, "6": 21.1, "7": 28.0, "8": 34.8, "9": 38.1, "10": 24.7}}, "another_way": "In r²SCAN+rVV10 this band keeps an antipolar shift halfway, as the Pbcn structure does. A second band to the same state, begun by the tetragonal structure, has a barrier of 50.7 meV per formula unit. So this route's other values aren't for the lowest way to that state.", "polarisation_uC_per_cm2": {"r²SCAN+rVV10": 45.3, "r²SCAN": 43.0, "PBEsol": 45.6, "LDA": 48.5}, "steepest_slope_as_a_field_there_and_back_MV_per_cm": {"r²SCAN+rVV10": [14.2, 15.2], "r²SCAN": [10.4, 11.9], "PBEsol": [14.3, 14.6], "LDA": [18.0, 13.9]}, "reversed_state's_energy_meV_per_formula_unit": {"r²SCAN+rVV10": 3.3, "r²SCAN": 2.1, "PBEsol": 4.0, "LDA": 5.6}, "antipolar_shift_near_halfway_A": {"r²SCAN+rVV10": 0.33, "r²SCAN": 0.35, "PBEsol": 0.33, "LDA": 0.28}, "r²SCAN+rVV10": {"polarisation_normal_to_the_film_uC_per_cm2": 25.8, "anions'_mean_travel_against_the_cations_A": 0.507, "effective_charge_of_an_anion_over_that_travel_e": -1.93, "images": {"charge_switched_uC_per_cm2": [0.0, 7.1, 15.3, 24.3, 33.9, 39.6, 45.9, 51.8, 57.1, 67.1, 76.3, 84.1, 90.6], "energy_meV_per_formula_unit": [0.0, 9.9, 33.8, 55.6, 63.3, 62.8, 64.2, 67.7, 69.4, 61.5, 38.1, 13.5, 3.3], "largest_force_left_eV_per_A": 0.04}}, "top": {"r²SCAN+rVV10": {"a_b_c_A": [5.478, 5.023, 5.162], "angles_deg": [91.2, 88.5, 89.5], "volume_per_cation_site_A3": 35.49, "by_element": {"In": {"coordination": 5.3, "bond_A": 2.138, "bader_charge_e": 1.99}, "Hf": {"coordination": 5.8, "bond_A": 2.089, "bader_charge_e": 2.73}, "O": {"coordination": 2.9, "bond_A": 2.094, "bader_charge_e": -1.36}}, "mean_anion_shifts_from_fluorite_A": {"tetragonal_along_a": 0.467, "polar_along_c": -0.077, "antipolar_along_c": 0.305}, "mean_stress_in_the_plane_GPa": 2.3}, "gap_eV": {"r²SCAN+rVV10": 3.92, "HSE06": 5.03}}}, "across the cation planes": {"motion": "The threefold oxygens go on through a plane of cations, by the Pbcm structure. That moves charge the opposite way to the other two routes.", "barrier_meV_per_formula_unit": {"r²SCAN+rVV10": 199.4, "r²SCAN": 208.7, "PBEsol": 195.6, "LDA": 197.8, "HSE06": 223.1}, "polarisation_uC_per_cm2": {"r²SCAN+rVV10": 71.3, "r²SCAN": 72.8, "PBEsol": 71.0, "LDA": 70.4}, "steepest_slope_as_a_field_there_and_back_MV_per_cm": {"r²SCAN+rVV10": [18.8, 19.8], "r²SCAN": [19.2, 20.2], "PBEsol": [18.8, 19.7], "LDA": [20.0, 21.1]}, "reversed_state's_energy_meV_per_formula_unit": {"r²SCAN+rVV10": 13.2, "r²SCAN": 13.1, "PBEsol": 13.0, "LDA": 13.9}, "r²SCAN+rVV10": {"polarisation_normal_to_the_film_uC_per_cm2": 40.6, "anions'_mean_travel_against_the_cations_A": 0.753, "effective_charge_of_an_anion_over_that_travel_e": -2.05, "images": {"charge_switched_uC_per_cm2": [0.0, 7.5, 18.3, 33.4, 52.2, 73.0, 92.0, 109.0, 123.7, 135.0, 142.6], "energy_meV_per_formula_unit": [0.0, 11.4, 52.1, 109.1, 171.8, 199.0, 177.6, 123.3, 62.3, 23.5, 13.2], "largest_force_left_eV_per_A": 0.07}}, "top": {"r²SCAN+rVV10": {"a_b_c_A": [5.309, 5.03, 5.046], "angles_deg": [92.5, 91.6, 91.4], "volume_per_cation_site_A3": 33.64, "by_element": {"In": {"coordination": 5.9, "bond_A": 2.181, "bader_charge_e": 2.0}, "Hf": {"coordination": 6.0, "bond_A": 2.123, "bader_charge_e": 2.72}, "O": {"coordination": 3.1, "bond_A": 2.114, "bader_charge_e": -1.36}}, "mean_anion_shifts_from_fluorite_A": {"tetragonal_along_a": 0.333, "polar_along_c": 0.627, "antipolar_along_c": 0.627}, "mean_stress_in_the_plane_GPa": 8.1}, "gap_eV": {"r²SCAN+rVV10": 3.88, "HSE06": 4.91}}}}, "easiest_uniform_route": {"r²SCAN+rVV10": "with the layers changing roles or by the tetragonal structure (within 2 meV)", "r²SCAN": "with the layers changing roles", "note": "r²SCAN+rVV10 counts the second band with the layers changing roles. The other methods have only the first bands."}, "lowest_free_path_found": {"search": "PET-MAD relaxed 14 paths, towards 3 reversed states. The one that was kept, by its r²SCAN+rVV10 top, began as the route by the tetragonal structure, taken as a moving front. It has 2 high summits in PET-MAD, of which r²SCAN+rVV10 refined 1. No path began from the second, lower band with the layers changing roles, which might have led to a lower one.", "barrier_meV_per_formula_unit": {"r²SCAN+rVV10": 32.2, "r²SCAN": 28.7, "PBEsol": 27.6, "LDA": 28.3, "HSE06": 30.9}, "r²SCAN+rVV10": {"barrier_eV_per_cell": 1.03, "barrier_over_the_lowest_uniform_one": 0.64, "rows_of_oxygen_at_the_top": {"under a fifth of the way": 0, "on their way": 7, "over four fifths of the way": 1}}, "top": {"r²SCAN+rVV10": {"a_b_c_A": [5.216, 5.073, 5.104], "angles_deg": [91.3, 92.0, 92.0], "volume_per_cation_site_A3": 33.7, "by_element": {"In": {"coordination": 5.9, "bond_A": 2.181, "bader_charge_e": 2.0}, "Hf": {"coordination": 6.4, "bond_A": 2.126, "bader_charge_e": 2.73}, "O": {"coordination": 3.3, "bond_A": 2.131, "bader_charge_e": -1.36}}, "mean_anion_shifts_from_fluorite_A": {"tetragonal_along_a": 0.302, "polar_along_c": -0.072, "antipolar_along_c": -0.09}, "mean_stress_in_the_plane_GPa": 1.6}, "gap_eV": {"r²SCAN+rVV10": 4.03, "HSE06": 5.14}}}, "changes": {"from": "HfO2 with In on 6.25% of the cation sites and compensating vacancies on 1.56% of the O sites, as a (111) film at 0% biaxial strain", "the barrier to uniform reversal by the tetragonal structure, in meV per formula unit": {"r²SCAN+rVV10": -14.7, "r²SCAN": -18.2, "PBEsol": -14.9, "LDA": -10.7, "HSE06": -14.0, "methods_agree_on_the_sign": "yes"}, "the barrier to uniform reversal with the layers changing roles, in meV per formula unit": {"r²SCAN+rVV10": -21.2, "r²SCAN": -24.3, "PBEsol": -18.3, "HSE06": -23.1, "methods_agree_on_the_sign": "yes among these, but there is no value in LDA", "note": "The other case's record lists a doubt on this."}, "the barrier to uniform reversal across the cation planes, in meV per formula unit": {"r²SCAN+rVV10": 15.9, "r²SCAN": 16.2, "PBEsol": 14.5, "LDA": 15.2, "HSE06": 17.7, "methods_agree_on_the_sign": "yes"}, "the barrier on the lowest free path found, in meV per formula unit": {"r²SCAN+rVV10": -24.5, "r²SCAN": -26.8, "PBEsol": -25.0, "LDA": -28.0, "HSE06": -23.0, "methods_agree_on_the_sign": "yes", "note": "The two paths lead to different reversed states, by different routes, which the methods can rank differently."}, "the polarisation that reverses by the tetragonal structure, in μC/cm²": {"r²SCAN+rVV10": -4.6, "r²SCAN": -5.2, "PBEsol": -4.6, "LDA": -4.2, "methods_agree_on_the_sign": "yes"}, "the polarisation that reverses across the cation planes, in μC/cm²": {"r²SCAN+rVV10": 3.1, "r²SCAN": 3.5, "PBEsol": 3.1, "LDA": 2.6, "methods_agree_on_the_sign": "yes"}}, "r²SCAN+rVV10_structure_at_the_top_by_the_tetragonal_structure": {"cell_A": [[10.468, -0.088, -0.142], [-0.205, 10.17, -0.142], [-0.205, -0.088, 10.186]], "fractional_positions": {"In": "0.9968 0.0185 0.0098; 0.2488 0.5115 0.2670", "Hf": "0.9935 0.0127 0.5225; 0.9950 0.2549 0.2651; 0.0074 0.2595 0.7715; 0.0058 0.5140 0.0152; 0.9951 0.5052 0.5271; 0.9849 0.7373 0.2797; 0.0088 0.7589 0.7701; 0.2565 0.0112 0.2757; 0.2555 0.0055 0.7622; 0.2425 0.2473 0.0190; 0.2402 0.2551 0.5093; 0.2592 0.4989 0.7594; 0.2590 0.7445 0.0044; 0.2376 0.7513 0.5063; 0.4821 0.0054 0.0328; 0.4950 0.0010 0.5305; 0.5103 0.2481 0.2852; 0.5145 0.2467 0.7780; 0.4877 0.5032 0.0324; 0.4971 0.4993 0.5285; 0.5109 0.7457 0.2832; 0.5162 0.7397 0.7792; 0.7566 0.9906 0.2662; 0.7528 0.9946 0.7754; 0.7400 0.2304 0.0270; 0.7482 0.2413 0.5245; 0.7509 0.4884 0.2674; 0.7564 0.4937 0.7764; 0.7447 0.7349 0.0249; 0.7472 0.7448 0.5259", "O": "0.1420 0.1121 0.1407; 0.0982 0.1171 0.3881; 0.1531 0.1237 0.6369; 0.1057 0.1289 0.8823; 0.0820 0.3636 0.1195; 0.1524 0.3616 0.3710; 0.0973 0.3729 0.6311; 0.1660 0.3693 0.8776; 0.1327 0.6589 0.1365; 0.0930 0.6179 0.3950; 0.1560 0.6240 0.6377; 0.1089 0.6224 0.8842; 0.1527 0.8570 0.3483; 0.0906 0.8702 0.6228; 0.1615 0.8687 0.8797; 0.3903 0.1411 0.1556; 0.3537 0.1302 0.4096; 0.4049 0.1188 0.6618; 0.3495 0.1205 0.9070; 0.3324 0.4014 0.1182; 0.4083 0.3795 0.3851; 0.3462 0.3784 0.6292; 0.4171 0.3772 0.8817; 0.3963 0.6485 0.1429; 0.3559 0.6355 0.4036; 0.4058 0.6199 0.6560; 0.3594 0.6181 0.8978; 0.3168 0.9027 0.1182; 0.4086 0.8907 0.3718; 0.3375 0.8842 0.6218; 0.4130 0.8705 0.8860; 0.6383 0.1134 0.1511; 0.6000 0.1159 0.4018; 0.6528 0.1157 0.6474; 0.5978 0.1056 0.8991; 0.5888 0.3653 0.1382; 0.6604 0.3620 0.3882; 0.5966 0.3635 0.6371; 0.6709 0.3519 0.8830; 0.6438 0.6174 0.1524; 0.6009 0.6154 0.4030; 0.6553 0.6185 0.6518; 0.6067 0.6065 0.9010; 0.5913 0.8649 0.1327; 0.6618 0.8605 0.3831; 0.5904 0.8602 0.6336; 0.6693 0.8506 0.8806; 0.8845 0.1154 0.1434; 0.8474 0.1283 0.3905; 0.9018 0.1413 0.6369; 0.8487 0.1404 0.8861; 0.8381 0.3577 0.1492; 0.9069 0.3835 0.3879; 0.8458 0.3880 0.6349; 0.9157 0.3946 0.8797; 0.8897 0.6053 0.1451; 0.8468 0.6315 0.3895; 0.9023 0.6384 0.6393; 0.8576 0.6346 0.8955; 0.8595 0.8576 0.1472; 0.9065 0.8814 0.3915; 0.8421 0.8895 0.6358; 0.9105 0.8877 0.8799"}}, "notes_on_the_results": {"doubts": ["In LDA the band with the layers changing roles turns sharply at its highest image, which thus wasn't climbing when the band ended. So that barrier is only that image's height, and may be no saddle's."]}, "run_times": ["tighter r²SCAN+rVV10 relaxations of the phases in our DFT code, 6 runs (95 atoms): 60 to 136 s each on 8 vCPUs (AMD EPYC 9755, Intel Xeon, Intel Xeon 6975P-C).", "one route's r²SCAN+rVV10 relaxations and elastic bands in our DFT code, with starts and steps from PET-MAD, 5 runs (95 atoms): 676 to 1,524 s each on 8 vCPUs (AMD EPYC 9755).", "a search for paths with PET-MAD, and its r²SCAN+rVV10 saddles in our DFT code, 2 runs (95 atoms): 1,594 to 1,698 s each on 16 vCPUs (Intel Xeon 6975P-C, Intel Xeon Platinum 8259CL).", "r²SCAN+rVV10 single points in our DFT code, with a search for lower electronic states and Bader charges (95 atoms): 2,687 s on 8 vCPUs (AMD EPYC 9755).", "the phases, bands and saddle relaxed again in r²SCAN, in our DFT code, with steps from PET-MAD (95 atoms): 2,236 s on 8 vCPUs (AMD EPYC 9755).", "tighter r²SCAN relaxations of the phases in our DFT code (95 atoms): 355 s on 8 vCPUs (AMD EPYC 9755).", "r²SCAN single points in our DFT code, with a search for lower electronic states (95 atoms): 1,137 s on 8 vCPUs (AMD EPYC 9755).", "the phases, bands and saddle relaxed again in PBEsol, in our DFT code, with steps from PET-MAD (95 atoms): 1,872 s on 8 vCPUs (AMD EPYC 9755).", "tighter PBEsol relaxations of the phases in our DFT code (95 atoms): 295 s on 8 vCPUs (AMD EPYC 9755).", "PBEsol single points in our DFT code, with a search for lower electronic states (95 atoms): 269 s on 8 vCPUs (AMD EPYC 9755).", "the phases, bands and saddle relaxed again in LDA, in our DFT code, with steps from PET-MAD (95 atoms): 2,005 s on 8 vCPUs (AMD EPYC 9755).", "tighter LDA relaxations of the phases in our DFT code (95 atoms): 266 s on 8 vCPUs (AMD EPYC 9755).", "LDA single points in our DFT code, with a search for lower electronic states (95 atoms): 220 s on 8 vCPUs (AMD EPYC 9755).", "HSE06 single points in our DFT code, with a search for lower electronic states, 2 runs (95 atoms): 82 to 96 s each on one H100.", "r²SCAN+rVV10 single points in our DFT code, with a search for lower electronic states and Berry phases (95 atoms): 3,124 s on 8 vCPUs (AMD EPYC 9755).", "r²SCAN single points in our DFT code, with a search for lower electronic states and Berry phases (95 atoms): 2,684 s on 8 vCPUs (AMD EPYC 9755).", "PBEsol single points in our DFT code, with a search for lower electronic states and Berry phases (95 atoms): 705 s on 8 vCPUs (AMD EPYC 9755).", "LDA single points in our DFT code, with a search for lower electronic states and Berry phases (95 atoms): 817 s on 8 vCPUs (AMD EPYC 9755).", "r²SCAN+rVV10 single points in our DFT code, with a search for lower electronic states (95 atoms): 234 s on 8 vCPUs (AMD EPYC 9755)."]}